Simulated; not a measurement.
{"formula": "La2SnO5", "space_group": "Pnma", "property": "surface energy and band edges", "of": {"face": "(1 0 0)", "termination": "LaO (out of LaSnO), with O at 0.31 Å, O at 1.30 Å, La at 1.96 Å, Sn (out of LaSnO) at 2.06 Å and 2 O at 2.31 Å beneath it as cut"}, "method": {"name": "r²SCAN on a slab", "program": "dft"}, "notes": ["The cut isn't flat, but goes round some atoms.", "The cut breaks 12.5 La–O (2.31 to 2.98 Å) and 3.1 Sn–O (2.07 Å) bonds per nm², for the two new faces together.", "The slab is bare and stoichiometric. A learned potential (PET-OMat) chose its cut and starting positions, from which r²SCAN relaxed it, with its middle held.", "The values leave out spin–orbit coupling.", "The remaining notes are on the crystal's structure and ground state.", "The gap in r²SCAN is typically 20 to 30% too narrow, by our tests."], "caution": "Some of these results are doubtful; see the notes after them.", "values": {"surface_energy_J_per_m2": null, "ionisation_energy_eV": null, "electron_affinity_eV": null}, "structure": {"cell": {"a": 7.729, "b": 3.896, "c": 16.436}, "sites": [["La", "4c", 0.1204, 0.25, 0.0824], ["La", "4c", 0.1321, 0.25, 0.7445], ["Sn", "4c", 0.1185, 0.25, 0.4286], ["O", "4c", 0.2828, 0.25, 0.3295], ["O", "4c", 0.3448, 0.25, 0.4959], ["O", "4c", 0.3914, 0.25, 0.6719], ["O", "4c", 0.4137, 0.25, 0.9662], ["O", "4c", 0.4122, 0.25, 0.15]], "relaxed_in": "r²SCAN", "starting_structure": "a calculated one from the Alexandria database", "slab": {"atoms": 96, "thickness_A": 23.2, "surface_cell": {"a": 3.9, "b": 16.44, "gamma": 90.0}}}, "ground_state": {"method": "r²SCAN", "program": "dft", "energy_above_hull_meV_per_atom": 54, "magnetic_order": "none"}, "notes_on_the_results": {"notes": ["More than 3.5 Å below the face, neighbouring atoms move 0.5 Å against each other as the slab relaxes, so it may no longer be a piece of this crystal. So its figures are unreliable, and none is given as a value."], "on_the_method": {"known_error": "None applies, since it gives no value."}}, "run_times": {"this_property": ["The learned potential PET-OMat, first guess at the structure, which DFT may not use (32 atoms): 10 s on 4 vCPUs (AMD EPYC).", "The learned potential PET-OMat, screening and relaxations of candidate slabs, 4 runs: from 98 s (at most 128 atoms, 1 face) to 14 min (at most 128 atoms, 15 faces) on 16 vCPUs (AMD EPYC), summing to 24 min.", "r²SCAN relaxation in a fixed cell, 2 runs (64 atoms, 5 k-points, cell with vacuum): 2.9 min (7 steps) and 15 min (16 steps) on 4 vCPUs.", "r²SCAN relaxation in a fixed cell, 8 runs (cell with vacuum): from 26 s (32 atoms, 15 k-points, 7 steps) to 1.9 min (96 atoms, 12 k-points, 8 steps) on 16 vCPUs, summing to 8.3 min.", "r²SCAN single point, 4 runs: from 17 s (32 atoms, 8 k-points, cell with vacuum) to 3.8 min (64 atoms, 12 k-points, cell with vacuum) on 4 vCPUs (Intel Xeon), summing to 5.2 min.", "r²SCAN single point, 11 runs: from 6 s (32 atoms, 18 k-points, cell with vacuum) to 1.9 min (96 atoms, 12 k-points, cell with vacuum) on 16 vCPUs, summing to 6.8 min.", "r²SCAN single point (64 atoms, 12 k-points, cell with vacuum): 4 s on one H100 GPU.", "r²SCAN single point (32 atoms, 48 k-points): 40 s on 4 vCPUs (Intel Xeon 6975P-C).", "r²SCAN single point with band energies, 5 runs (cell with vacuum): from 59 s (96 atoms, 12 k-points, bands at 15 k-points) to 2.7 min (96 atoms, 16 k-points, bands at 21 k-points) on 16 vCPUs, summing to 9.9 min.", "r²SCAN single point with band energies (32 atoms, 18 k-points, bands at 1 k-point): 13 s on 4 vCPUs (Intel Xeon).", "HSE06 single point with band energies (32 atoms, 18 k-points, bands at 2 k-points): 36 s on 16 vCPUs (AMD EPYC).", "HSE06 single point, 3 runs (cell with vacuum): from 21 s (32 atoms, 8 k-points) to 80 s (64 atoms, 4 k-points) on 16 vCPUs (AMD EPYC), summing to 2.6 min.", "Together these used 16 vCPU-hours and 4 s of an H100.", "These runs were for 5 cuts of its faces together."]}}